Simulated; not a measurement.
{"series": "The ions of ZrCpₙCl2, in the gas", "what_changes": "the number of Cp ligands, n", "about": "These values are gathered from the members' own records, and the series may have further members that aren't given here. A pair of members is compared in the methods that have both. The methods disagree on it if two put it in opposite orders, each by more than any stated margin, and it's otherwise too close to tell if one is within that margin. Signs are counted likewise. A percentage is null where the mean size is within the margin. Agreement between methods doesn't show that they're right.", "quantities": [{"quantity": "the vertical ionisation energy, in eV", "methods_and_checks": ["Single points in PySCF, in a triple-zeta basis with diffuse functions (quadruple zeta for CCSD(T)), on ωB97X-D3(BJ) structures, with a shared spin–orbit shift and, unless the value is vertical, zero-point energy. A member may never have been made. The check that follows covers only the members that are marked as within it. On 24 measured vertical ionisation energies of transition metals' compounds (d⁰ and d¹⁰ halides and oxides, metallocenes and two carbonyls), ωB97M-V is off by a mean of 0.22 eV (2.3%), which passes the limit of 5% that was set beforehand, as do its trends."], "members": [{"member": "ZrCl2", "note": "It's within the check. The lowest state of ZrCl2⁺ at the neutral's structure differs from the neutral's by more than one electron's orbital, so a spectrum's first strong band may be another's.", "ωB97M-V": 7.42, "PBE0-D3(BJ)": 7.54, "r²SCAN-D4": 7.58, "B2GP-PLYP-D3(BJ)": 7.51, "CCSD(T)": 7.57}, {"member": "ZrCpCl2", "ωB97M-V": 6.97, "PBE0-D3(BJ)": 6.95, "r²SCAN-D4": 6.95, "B2GP-PLYP-D3(BJ)": 6.91, "CCSD(T)": 6.99}, {"member": "ZrCp2Cl2", "ωB97M-V": 8.77, "PBE0-D3(BJ)": 8.43, "r²SCAN-D4": 8.24, "B2GP-PLYP-D3(BJ)": 8.58}], "agreement": {"margin": 0.05, "all methods": {"on_each_member's_sign": {"agree": 3, "disagree": 0}, "on_each_pair's_order": {"agree": 3, "disagree": 0}}, "PBE0-D3(BJ) against ωB97M-V": {"on_each_member's_sign": {"agree": 3, "disagree": 0}, "on_each_pair's_order": {"agree": 3, "disagree": 0}, "mean_difference": -0.08, "mean_absolute_difference_as_percent_of_the_mean_size": 2.1, "mean_absolute_difference_in_changes_between_members_as_percent_of_their_mean_size": 25.6}, "r²SCAN-D4 against ωB97M-V": {"on_each_member's_sign": {"agree": 3, "disagree": 0}, "on_each_pair's_order": {"agree": 3, "disagree": 0}, "mean_difference": -0.13, "mean_absolute_difference_as_percent_of_the_mean_size": 3.1, "mean_absolute_difference_in_changes_between_members_as_percent_of_their_mean_size": 38.3}, "B2GP-PLYP-D3(BJ) against ωB97M-V": {"on_each_member's_sign": {"agree": 3, "disagree": 0}, "on_each_pair's_order": {"agree": 3, "disagree": 0}, "mean_difference": -0.0533, "mean_absolute_difference_as_percent_of_the_mean_size": 1.5, "mean_absolute_difference_in_changes_between_members_as_percent_of_their_mean_size": 15.6}, "CCSD(T) against ωB97M-V": {"on_each_member's_sign": {"agree": 2, "disagree": 0}, "on_each_pair's_order": {"agree": 1, "disagree": 0}, "mean_difference": 0.085, "mean_absolute_difference_as_percent_of_the_mean_size": 1.2, "mean_absolute_difference_in_changes_between_members_as_percent_of_their_mean_size": 28.9}}}, {"quantity": "the adiabatic ionisation energy, in eV", "methods_and_checks": ["Single points in PySCF, in a triple-zeta basis with diffuse functions (quadruple zeta for CCSD(T)), on ωB97X-D3(BJ) structures, with a shared spin–orbit shift and, unless the value is vertical, zero-point energy. A member may never have been made. Each ion has the lowest form that any start reached. Other isomers weren't searched for, and may lie lower. The check that follows covers only the members that are marked as within it. On 23 measured adiabatic ionisation energies of transition metals' compounds (small oxides, carbonyls, Cp compounds and three monofluorides), ωB97M-V is off by a mean of 0.22 eV (2.9%), which passes the limit of 5% that was set beforehand, as do its trends."], "members": [{"member": "ZrCl2", "ωB97M-V": 7.2, "PBE0-D3(BJ)": 7.22, "r²SCAN-D4": 7.2, "B2GP-PLYP-D3(BJ)": 7.23, "CCSD(T)": 7.26}, {"member": "ZrCpCl2", "ωB97M-V": 6.91, "PBE0-D3(BJ)": 6.87, "r²SCAN-D4": 6.89, "B2GP-PLYP-D3(BJ)": 6.85, "CCSD(T)": 6.93}, {"member": "ZrCp2Cl2", "ωB97M-V": 8.46, "PBE0-D3(BJ)": 8.19, "r²SCAN-D4": 8.03, "B2GP-PLYP-D3(BJ)": 8.35}], "agreement": {"margin": 0.05, "all methods": {"on_each_member's_sign": {"agree": 3, "disagree": 0}, "on_each_pair's_order": {"agree": 3, "disagree": 0}}, "PBE0-D3(BJ) against ωB97M-V": {"on_each_member's_sign": {"agree": 3, "disagree": 0}, "on_each_pair's_order": {"agree": 3, "disagree": 0}, "mean_difference": -0.0967, "mean_absolute_difference_as_percent_of_the_mean_size": 1.5, "mean_absolute_difference_in_changes_between_members_as_percent_of_their_mean_size": 18.7}, "r²SCAN-D4 against ωB97M-V": {"on_each_member's_sign": {"agree": 3, "disagree": 0}, "on_each_pair's_order": {"agree": 3, "disagree": 0}, "mean_difference": -0.15, "mean_absolute_difference_as_percent_of_the_mean_size": 2.0, "mean_absolute_difference_in_changes_between_members_as_percent_of_their_mean_size": 27.7}, "B2GP-PLYP-D3(BJ) against ωB97M-V": {"on_each_member's_sign": {"agree": 3, "disagree": 0}, "on_each_pair's_order": {"agree": 3, "disagree": 0}, "mean_difference": -0.0467, "mean_absolute_difference_as_percent_of_the_mean_size": 0.9, "mean_absolute_difference_in_changes_between_members_as_percent_of_their_mean_size": 9.0}, "CCSD(T) against ωB97M-V": {"on_each_member's_sign": {"agree": 2, "disagree": 0}, "on_each_pair's_order": {"agree": 1, "disagree": 0}, "mean_difference": 0.04, "mean_absolute_difference_as_percent_of_the_mean_size": 0.6, "mean_absolute_difference_in_changes_between_members_as_percent_of_their_mean_size": 13.8}}}, {"quantity": "the adiabatic electron affinity, in eV", "methods_and_checks": ["Single points in PySCF, in a triple-zeta basis with diffuse functions (quadruple zeta for CCSD(T)), on ωB97X-D3(BJ) structures, with a shared spin–orbit shift and, unless the value is vertical, zero-point energy. A member may never have been made. Each ion has the lowest form that any start reached. Other isomers weren't searched for, and may lie lower. The check that follows covers only the members that are marked as within it. On 36 measured adiabatic electron affinities of transition metals' compounds (mostly oxides and carbonyls, with only two halides), ωB97M-V is off by a mean of 0.20 eV (9.8%), which passes the limit of 12% that was set beforehand, as do its trends."], "members": [{"member": "ZrCl2", "ωB97M-V": 1.56, "PBE0-D3(BJ)": 1.27, "r²SCAN-D4": 1.33, "B2GP-PLYP-D3(BJ)": 1.47, "CCSD(T)": 1.58}, {"member": "ZrCpCl2", "note": "The singlet of ZrCpCl2⁻ lies too close to its triplet to be sure of its spin.", "ωB97M-V": 0.92, "PBE0-D3(BJ)": 0.97, "r²SCAN-D4": 0.98, "B2GP-PLYP-D3(BJ)": 0.85, "CCSD(T)": 0.9}, {"member": "ZrCp2Cl2", "ωB97M-V": 0.97, "PBE0-D3(BJ)": 0.92, "r²SCAN-D4": 0.95, "B2GP-PLYP-D3(BJ)": 0.81}], "agreement": {"margin": 0.05, "all methods": {"on_each_member's_sign": {"agree": 3, "disagree": 0}, "on_each_pair's_order": {"agree": 2, "disagree": 0, "too_close_to_tell": 1}}, "PBE0-D3(BJ) against ωB97M-V": {"on_each_member's_sign": {"agree": 3, "disagree": 0}, "on_each_pair's_order": {"agree": 2, "disagree": 0, "too_close_to_tell": 1}, "mean_difference": -0.0967, "mean_absolute_difference_as_percent_of_the_mean_size": 11.3, "mean_absolute_difference_in_changes_between_members_as_percent_of_their_mean_size": 53.1}, "r²SCAN-D4 against ωB97M-V": {"on_each_member's_sign": {"agree": 3, "disagree": 0}, "on_each_pair's_order": {"agree": 2, "disagree": 0, "too_close_to_tell": 1}, "mean_difference": -0.0633, "mean_absolute_difference_as_percent_of_the_mean_size": 9.0, "mean_absolute_difference_in_changes_between_members_as_percent_of_their_mean_size": 45.3}, "B2GP-PLYP-D3(BJ) against ωB97M-V": {"on_each_member's_sign": {"agree": 3, "disagree": 0}, "on_each_pair's_order": {"agree": 2, "disagree": 0, "too_close_to_tell": 1}, "mean_difference": -0.107, "mean_absolute_difference_as_percent_of_the_mean_size": 9.3, "mean_absolute_difference_in_changes_between_members_as_percent_of_their_mean_size": 14.1}, "CCSD(T) against ωB97M-V": {"on_each_member's_sign": {"agree": 2, "disagree": 0}, "on_each_pair's_order": {"agree": 1, "disagree": 0}, "mean_difference": 0.0, "mean_absolute_difference_as_percent_of_the_mean_size": 1.6, "mean_absolute_difference_in_changes_between_members_as_percent_of_their_mean_size": 6.3}}}, {"quantity": "the peak of the total cross section for ionisation by electrons, in Å²", "methods_and_checks": ["The binary-encounter-Bethe (BEB) model, on PySCF's Hartree–Fock orbitals with its threshold moved to DFT's ionisation energy, or on G₀W₀'s levels from ωB97X-D3(BJ). Both have core potentials beyond Ne. On 1 measured peak cross section of a transition metal's compound, BEB on Hartree–Fock's levels is off by 0.30 Å² (2.0%), but that is too few to judge."], "members": [{"member": "ZrCl2", "BEB on Hartree–Fock's levels": 11.1, "BEB on G₀W₀'s levels": 12.5}, {"member": "ZrCpCl2", "BEB on Hartree–Fock's levels": 20.7, "BEB on G₀W₀'s levels": 23.4}, {"member": "ZrCp2Cl2", "BEB on Hartree–Fock's levels": 30.7, "BEB on G₀W₀'s levels": 35.5}], "agreement": {"BEB on G₀W₀'s levels against BEB on Hartree–Fock's levels": {"on_each_member's_sign": {"agree": 3, "disagree": 0}, "on_each_pair's_order": {"agree": 3, "disagree": 0}, "mean_difference": 2.97, "mean_absolute_difference_as_percent_of_the_mean_size": 14.2, "mean_absolute_difference_in_changes_between_members_as_percent_of_their_mean_size": 17.3}}}, {"quantity": "the mean static electronic polarisability, in Å³", "methods_and_checks": ["ωB97M-V without its VV10 term, in PySCF, with all electrons in x2c-TZVPPall and diffuse functions. The polarisability is the electronic part alone, from the dipole in small static fields. The check that follows covers only the members that are marked as within it. On 16 measured polarisabilities (of hydrides, halides, three metallocenes and OsO4), ωB97M-V is off by a mean of 0.31 Å³ (3.6%), which passes the limit of 6% that was set beforehand, as do its trends."], "members": [{"member": "ZrCl2", "ωB97M-V": 13.9}, {"member": "ZrCpCl2", "ωB97M-V": 17.8}, {"member": "ZrCp2Cl2", "ωB97M-V": 24.8}]}]}